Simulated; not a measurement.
{"formula": "TlBi2InO6", "space_group": "R3", "property": "orbital make-up of the electronic states", "method": {"name": "r²SCAN, with Löwdin's projections of the states", "program": "our DFT code", "known_error": "In our tests on 61 crystals, our DFT code and VASP agreed within 0.05 eV on a centre and 1 point on a share nine times in ten, but another choice of orbitals often changes a share by 10 to 60% of itself, and typically moves a centre by 0.1 eV, or by 0.3 for an early metal's d and 0.7 for a metal's p."}, "notes": ["Our DFT code projects the states on free atoms' orbitals, made orthogonal by Löwdin's method, and our own script averages over energy, so counts and shares are approximate.", "A shell's centre is the mean energy of the middle 80% of its filled states, over all its element's atoms, and its marks are the means around their 10% and 90% points. Its count includes its share of the bonds, so a formally empty shell has one too.", "What a shell has below the lowest energy that is counted, as in the 2s bands of N, O and F, is left out, so its count can be short.", "Energies are from the valence-band top, and states are counted down to −12 eV, or −17 for Tl 6s, Bi 6s and In 5s. A shell may have gaps between its marks, so its centre is a mean and needn't be a level. Weight in a distant band can pull a mark far out, and the centre too.", "The shares of the highest filled and the lowest empty state are means over any states that are degenerate with them. Those within 0.3 eV can differ, since a flatter band nearby can outweigh that state.", "The rest of the states lies in shells that aren't named, such as most elements' outer s, or in no orbital, as between the atoms.", "These states are calculated without spin–orbit coupling, which would split Bi 6p, In 5p and Tl 6p.", "The remaining notes are on the crystal's structure and ground state.", "The gap in r²SCAN is typically 20 to 30% too narrow, by our tests."], "values": {"filled_shells": {"Tl 6s": {"electrons_per_atom": 0.8, "centre_eV": -5.57, "lower_mark_eV": -6.4, "upper_mark_eV": -3.2}, "Tl 6p": {"electrons_per_atom": 0.8, "centre_eV": -3.21, "lower_mark_eV": -6.2, "upper_mark_eV": -1.5}, "Bi 6s": {"electrons_per_atom": 1.7, "centre_eV": -8.05, "lower_mark_eV": -9.8, "upper_mark_eV": -0.6}, "Bi 6p": {"electrons_per_atom": 1.3, "centre_eV": -3.24, "lower_mark_eV": -4.6, "upper_mark_eV": -1.4}, "In 5s": {"electrons_per_atom": 0.6, "centre_eV": -4.79, "lower_mark_eV": -6.6, "upper_mark_eV": -3.0}, "In 5p": {"electrons_per_atom": 0.7, "centre_eV": -3.23, "lower_mark_eV": -6.4, "upper_mark_eV": -1.6}, "O 2p": {"electrons_per_atom": 4.9, "centre_eV": -2.27, "lower_mark_eV": -5.2, "upper_mark_eV": -0.5}}, "shares_within_0.3_eV_of_the_valence_band_top_percent": {"O 2p": 80, "Bi 6s": 13, "Bi 6p": 4, "the rest": 3}, "shares_within_0.3_eV_of_the_conduction_band_bottom_percent": {"O 2p": 36, "Tl 6s": 34, "Bi 6p": 8, "In 5s": 6, "Bi 6s": 4, "In 5p": 3, "Tl 6p": 1, "the rest": 9}, "shares_of_the_highest_filled_state_percent": {"O 2p": 79, "Bi 6s": 14, "Bi 6p": 3, "the rest": 2}, "shares_of_the_lowest_empty_state_percent": {"O 2p": 42, "Tl 6s": 36, "In 5s": 9, "Bi 6s": 5, "In 5p": 2, "the rest": 6}}, "structure": {"cell": {"a": 5.945, "c": 14.745}, "sites": [["Tl", "3a", 0, 0, 0], ["Bi", "3a", 0, 0, 0.22], ["Bi", "3a", 0, 0, 0.7241], ["In", "3a", 0, 0, 0.5068], ["O", "9b", 0.0315, 0.613, 0.7839], ["O", "9b", 0.0403, 0.2844, 0.6158]], "relaxed_in": "r²SCAN", "starting_structure": "a calculated one from the Alexandria database"}, "ground_state": {"method": "r²SCAN", "program": "our DFT code", "energy_above_hull_meV_per_atom": 35, "magnetic_order": "none"}, "run_times": {"this_property": ["Our DFT code, r²SCAN single point with density of states (10 atoms, 5×5×5 k-mesh, 12×12×12 k-mesh for the density of states): 52 s on 16 vCPUs (Intel Xeon)."]}}